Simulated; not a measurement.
{"formula": "MgCdTe2", "space_group": "I-42d", "property": "point defect", "of": {"defect": "Dy on Cd's site"}, "method": {"name": "HSE06 supercell at one k-point, with the atoms held where r²SCAN+rVV10 left them after a search in PBEsol, and corrected for its size, with the 4f electrons of Dy held in the core, as many as Dy³⁺ has", "program": "VASP 6.6.1, with our DFT code for the band gap and the permittivities, and pydefect 0.10.1 for the correction", "known_error": "This sort of defect wasn't checked systematically, but donors' levels deeper than 0.1 eV were 0.3 eV from measured ones on average, and anion vacancies' 0.5 eV; any level at which the 4f shell of Dy gains or loses an electron is missing, and so is any charge that needs one."}, "notes": ["Charges from +1 to −3 were calculated, in a supercell of 48 atoms whose images lie 12.1 Å apart. There, at one mean-value k-point, away from Γ, VASP relaxed 18 defect structures with PBEsol, and then, with r²SCAN+rVV10, the best at each charge that the defect held. A relaxation stops, often at its first step in the second functional, once it is predicted to gain under 4 meV more in the first or 8 meV in the second, and that gain is counted. One that runs out of steps may have up to 50 meV left. The size correction (after Kumagai and Oba) uses a static permittivity of 8.6 to 8.7 by axis.", "This Dy has its usual valence at a charge of +1, so at −1 the last electrons may be trapped on the host's atoms beside it. Only the nearest neighbours are listed, so longer bonds may be left out.", "The remaining notes are on the crystal's structure and ground state.", "The gap in r²SCAN+rVV10 is typically 20 to 30% too narrow, by our tests.", "With spin–orbit coupling a gap in r²SCAN+rVV10 is usually too narrow, so it needn't be nearer the real one than the gap without."], "caution": "Some of these results are doubtful; see the notes after them.", "structure": {"cell": {"a": 6.471, "c": 12.977}, "sites": [["Mg", "4a", 0, 0, 0], ["Cd", "4b", 0, 0, 0.5], ["Te", "8d", 0.2441, 0.25, 0.125]], "relaxed_in": "r²SCAN+rVV10", "starting_structure": "a calculated one from the Materials Project"}, "values": {"host_band_gap_eV": 2.45, "stable_charges": [1, -1], "further_charges_may_be_stable": true, "transition_levels": [{"charges": "+1/-1", "above_valence_band_eV": 2.36, "below_conduction_band_eV": 0.09}]}, "ground_state": {"method": "r²SCAN+rVV10", "program": "our DFT code", "energy_above_hull_meV_per_atom": 3, "magnetic_order": "none"}, "notes_on_the_results": {"notes": ["VASP then ran HSE06 on three of the defect's structures and on the perfect cell, with the atoms held. Those are the states that were stable in r²SCAN or might become so, and the hybrid hasn't tested any other charge. The valence-band top is the perfect cell's highest level, moved by r²SCAN's step from its k-point to the true top, and the gap of 2.5 eV is HSE06's by our DFT code. These values leave out spin–orbit coupling, which narrows the ground state's gap by 0.26 eV.", "As the Fermi level rises through the gap, the defect's charge goes from +1 to −1. (+1/−1) lies 2.36 eV above the valence-band top and 0.09 eV below the conduction-band bottom. It takes more than one electron at once, but there the charge 0 lies 0.06 eV higher by a hydrogen-like estimate, so near that a negative U isn't shown.", "Counting from the valence-band top, the study from r²SCAN+rVV10's energies, in the same gap, has (+1/−1) at 2.25 eV.", "At a charge of +1, it has 4 Te at 2.94 Å, where Cd had 4 Te at 2.83 Å. At a charge of −1, it has 4 Te at 2.93 to 3.07 Å and 1 Cd at 3.01 Å, where Cd had 4 Te at 2.83 Å, and lies 0.3 Å off the site, and one Cd atom has moved 1.8 Å towards the defect's site.", "At a charge of −2 at least one starting structure didn't settle, or rearranged the whole cell, and is left out. The 4f electrons of Dy are held in the core, so any band edge, level or trapping that they would bring is left out.", "The level (+1/−1) lies so near the conduction-band bottom that the charge −1 may not be stable. HSE06 often makes so wide a gap too narrow, by a few tenths of an eV or, in the widest, by over 2 eV, so levels may lie further from one edge or both than is given, and one just inside the true gap may be missed."]}, "run_times": {"this_property": ["Our DFT code, r²SCAN single point, 2 runs (8 atoms): 8 s (32 k-points) and 11 s (147 k-points) on 4 vCPUs (AMD EPYC).", "Our DFT code, r²SCAN single point with band energies, 3 runs (8 atoms): from 6 s (32 k-points, bands at 3 k-points) to 11 s (32 k-points, bands at 39 k-points) on 4 vCPUs (AMD EPYC), summing to 27 s.", "Our DFT code, HSE06 single point (8 atoms, 32 k-points): 25 s on 16 vCPUs (AMD EPYC).", "Our DFT code, r²SCAN DFPT Γ-point phonons, permittivity and Born charges with their ground state (8 atoms, 75 k-points, further k-points of its own for the field's response): 50 s on 16 vCPUs (AMD EPYC).", "pydefect, finite-size charge corrections, 26 runs: 2 to 3 s each on 4 vCPUs, summing to 55 s.", "Its runs, timed or not, include those on the perfect crystal, and the semilocal search for the defect's structures."]}}